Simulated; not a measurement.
{"formula": "RbMnScSe3", "space_group": "Cmcm", "property": "Bader charges", "method": {"name": "r²SCAN+rVV10, with Bader's analysis of the density", "program": "our DFT code", "known_error": "In our tests on over 100 crystals, our DFT code's and VASP's mean charges of an element differed by 0.01 e in the median, and by about 0.3 e at most, in perchlorates, where our DFT code's match a calculation with all the electrons."}, "notes": ["A Bader charge is not an oxidation state: in a salt it's usually smaller, and in an alloy it also counts how the atoms share the space.", "Our own script averages the atoms' charges, and gives any maximum of the density on a bond between two like atoms of a non-metal or metalloid to those atoms.", "The remaining notes are on the crystal's structure and ground state.", "Without a U, the gap in r²SCAN+rVV10 of a compound with moments on an open d shell can be several times too narrow.", "r²SCAN+rVV10 can choose the wrong magnetic order, or give one to a crystal that really has none."], "structure": {"cell": {"a": 3.991, "b": 15.102, "c": 10.528}, "sites": [["Rb", "4c", 0, 0.2566, 0.25], ["Mn", "4c", 0, 0.5393, 0.25], ["Sc", "4a", 0, 0, 0], ["Se", "4c", 0, 0.9403, 0.25], ["Se", "8f", 0, 0.3797, 0.548]], "relaxed_in": "r²SCAN+rVV10", "starting_structure": "a calculated one, made by putting other elements into a structure from the Materials Project or the Crystallography Open Database and relaxing it with the learned potential PET-OMat"}, "values": {"mean_charges_e": {"Rb": 0.82, "Mn": 1.02, "Sc": 1.8, "Se": -1.21}, "mean_basin_volumes_Å3": {"Rb": 27.6, "Mn": 13.6, "Sc": 10.9, "Se": 35.5}}, "ground_state": {"method": "r²SCAN+rVV10", "program": "our DFT code", "energy_above_hull_meV_per_atom": 8, "magnetic_order": "antiferromagnetic"}, "run_times": {"this_property": ["Our DFT code, r²SCAN+rVV10 single point with Bader charges (24 atoms, 60 k-points, spin-polarised): 78 s on 16 vCPUs (Intel Xeon)."]}}